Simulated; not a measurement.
{"formula": "Ta4NbC4", "space_group": "I4/m", "property": "pair of antisites", "of": {"defect": "Nb and Ta on each other's sites", "charge": 0}, "method": {"name": "r²SCAN supercell, relaxed in a fixed cell", "program": "dft", "known_error": "It wasn't checked against measurement; in our tests larger cells changed it by up to 0.52 eV, and may change it by more where the two atoms aren't neighbours or leave their sites."}, "notes": ["Two nearby atoms of unlike elements, from among Nb and Ta, were exchanged in a supercell of 72 atoms that repeats every 9.9 Å, and all atoms were relaxed in the fixed cell.", "The values leave out spin–orbit coupling."], "values": {"energy_to_exchange_two_nearby_atoms_eV": 0.15}, "structure": {"cell": {"a": 6.993, "c": 4.475}, "sites": [["Ta", "8h", 0.1924, 0.3918, 0], ["Nb", "2a", 0, 0, 0], ["C", "8h", 0.0987, 0.6979, 0]], "relaxed_in": "r²SCAN", "starting_structure": "a calculated one from the Alexandria database"}, "ground_state": {"method": "r²SCAN", "program": "dft", "energy_above_hull_meV_per_atom": 11, "magnetic_order": "none"}, "notes_on_the_results": {"notes": ["The cheapest pair is Nb–Ta (3.05 Å), whose exchange takes 0.15 eV.", "The mean distance to the atoms that were nearest to each site goes from 2.22 to 2.21 Å with Ta on Nb's site (4 C) and from 2.21 to 2.22 Å with Nb on Ta's site (5 C).", "A learned potential (PET-OMat) gave DFT its first guesses, and found no other low minimum by pushing the atoms around this pair, leaving aside any in which it goes back. Also relaxed: Nb–Ta (3.19 Å), at the same energy."]}, "run_times": {"this_property": ["The learned potential PET-OMat, relaxations of a supercell with an antisite pair (72 atoms, 2 defect positions): 24 s on 16 vCPUs (AMD EPYC).", "r²SCAN relaxation in a fixed cell, 3 runs (72 atoms, 16 k-points, 4 steps): 29 to 39 s each on 16 vCPUs (AMD EPYC), summing to 1.7 min.", "r²SCAN single point, 7 runs: from 32 s (9 atoms, 1,600 k-points) to 4.3 min (72 atoms, 200 k-points) on 16 vCPUs (AMD EPYC), summing to 12 min.", "r²SCAN single point (9 atoms, 128 k-points): 13 s on 4 vCPUs (AMD EPYC).", "Together these used 3.8 vCPU-hours.", "Its runs, timed or not, include those on the perfect crystal."]}}